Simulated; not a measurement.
{"formula": "Ti2VSe4", "space_group": "C2/m", "property": "refractive index and optical absorption", "method": {"name": "r²SCAN by independent particles, moved to HSE06's gap, without excitons, local fields, phonons or spin–orbit coupling", "program": "dft", "known_error": "We have no test on magnets, and in our tests on 54 other crystals with direct gaps over 1.2 eV, it missed the refractive index measured below the gap by 3% on average."}, "notes": ["HSE06 can open a false gap in a magnetic chalcogenide, pnictide or intermetallic compound of V, Cr, Fe, Co or Ni that is really a metal, or make a real gap far too wide: in one of our tests three times the measured one.", "The onsets share the error of HSE06's gap. In our tests on 44 magnetic insulators of 3d metals, HSE06 missed the measured gap, mostly an edge of absorption, by 0.7 eV on average, and was usually too wide.", "The remaining notes are on the crystal's structure and ground state.", "r²SCAN can choose the wrong magnetic order, or give one to a crystal that really has none."], "caution": "Some of these results are doubtful; see the notes after them.", "values": {"refractive_index_at_long_wavelengths": 4.11, "electronic_permittivity": 16.9, "refractive_index_at_589_nm": 3.49, "refractive_index_at_589_nm_by_polarisation": {"nearly perpendicular to the ac plane": 2.56, "at 15° from c": 3.67, "at 40° from a": 4.16}, "birefringence_at_long_wavelengths": 0.88, "birefringence_at_589_nm": 1.6, "abbe_number": null, "onset_of_direct_absorption_at_1_per_μm_eV": 1.15, "onset_above_band_gap_eV": 0.22, "onset_of_direct_absorption_at_10_per_μm_eV": 1.19, "direct_absorption_at_589_nm_per_μm": 44, "efficiency_of_an_ideal_solar_cell_0.5_μm_thick_by_direct_absorption_percent": 25.0}, "structure": {"cell": {"a": 13.615, "b": 3.606, "c": 6.385, "beta": 116.82}, "sites": [["Ti", "4i", 0.2539, 0, 0.2896], ["V", "2a", 0, 0, 0], ["Se", "4i", 0.115, 0, 0.4508], ["Se", "4i", 0.3665, 0, 0.028]], "relaxed_in": "r²SCAN", "starting_structure": "a calculated one from the Materials Project"}, "ground_state": {"method": "r²SCAN", "program": "dft", "energy_above_hull_meV_per_atom": 0, "magnetic_order": "antiferromagnetic"}, "notes_on_the_results": {"notes": ["Every transition is moved up by 0.96 eV, which makes the least direct gap 1.15 eV, as in HSE06. The band gap in HSE06 is 0.93 eV, and without phonons nothing is absorbed between the two.", "The transition across r²SCAN's least direct gap is weak: its Kane energy 2|p|²/m is 0.09 eV, as a mean over polarisations. The first transition at that point whose mean Kane energy is 1 eV or more lies 3.00 eV higher. But absorption is strong just above that gap, so the transition across the least direct gap doesn't describe the edge.", "The polarisations' onsets lie close together: their spread, from where one reaches 1 per μm to where all do, is 0.05 eV.", "Up to 8 eV, the mean ε₂, smoothed by 0.1 eV, has peaks of 24 at 1.4 eV and 9.6 at 5.3 eV.", "Light of 589 nm lies above the direct gap, so the index there is the real part of a complex one, which we haven't tested and which can change fast with the wavelength. The mean index doesn't rise from 656 nm to 486, where it is 3.29 and 2.73, so it has no Abbe number.", "Sunlight (AM1.5G) offers 51.7 mA/cm² above the band gap of 0.93 eV, of which a film 500 nm thick on a mirror, with no reflection at its front, absorbs 42.4 by direct transitions. With only the radiative loss of a perfect absorber with that gap, a film's efficiency would be 25.0%. That is as uncertain as the absorption near the edge.", "The shift exceeds the gap that it corrects, so the strength of the absorption near the edge is uncertain. Where that absorption is strong, the index is uncertain too, even at long wavelengths. In a magnet one shift for all transitions is crude, and those within an ion's own shell, which colour many such crystals, are missing. Its magnetic order, with its orbitals, has less symmetry than the given structure, and so adds to any difference between polarisations. Domains, or warmth, would average that part out.", "The remaining notes are on the crystal's structure and ground state.", "Learned potentials relaxed some other structures of this formula and put them higher, and DFT didn't calculate them, so one may still be lower.", "In its magnetic order, a distortion shifts atoms by up to 0.10 Å, which is averaged out in the structure that is given.", "Calculated moments can open a gap as narrow as this crystal's in one that is really a metal, as r²SCAN's do in TaSe₂, though a real gap may also be wider."]}, "run_times": {"this_property": ["HSE06 single point with band energies (28 atoms, 12 k-points, bands at 11 k-points, spin-polarised): 2.4 min on 32 vCPUs (AMD EPYC).", "PBEsol+U single point, 2 runs (28 atoms, 6 k-points, spin-polarised): 25 to 33 s each on 4 vCPUs (AMD EPYC).", "PBEsol+U search for the lowest filling of the orbitals (28 atoms, 6 k-points, spin-polarised, light settings): 24 min on 4 vCPUs (AMD EPYC).", "HSE06 single point with band energies (28 atoms, 12 k-points, bands at 11 k-points, spin-polarised): 14 min on 32 vCPUs (AMD EPYC).", "r²SCAN single point with independent-particle optics (28 atoms, 192 k-points, 168 empty bands, k·p interpolation between the k-points, spin-polarised): 2.8 h on 32 vCPUs (AMD EPYC).", "r²SCAN single point with independent-particle optics (28 atoms, 192 k-points, 1 k-point for the optics, 94 empty bands, spin-polarised): 12 min on 16 vCPUs (AMD EPYC).", "Together these used 102 vCPU-hours."]}}